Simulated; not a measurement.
{"formula": "SmAuGe", "space_group": "P6_3mc", "property": "surface energy and work function", "of": {"face": "(0 0 0 1)", "terminations": ["Au, with Ge at 0.44 Å beneath it as cut", "Sm, with Ge at 1.66 Å beneath it as cut"]}, "method": {"name": "r²SCAN on a slab", "program": "our DFT code", "known_error": "In our r²SCAN tests, work functions were 0.2 eV too low on average and up to 0.7 (37 faces of 16 crystals), and five elements' mean surface energies within 21% of measurement; compounds' are untested."}, "notes": ["The surface stress is rough: in our test on one face of a metal, it went from 0.8 to 1.9 N/m with the mesh and the thickness.", "The cut breaks 17.6 Sm–Au (3.10 Å), 17.6 Sm–Ge (3.37 Å) and 5.9 Sm–Sm (3.86 Å) bonds per nm², for the two new faces together.", "The slab's two sides differ, so its energy and stress are their means, and any pair of numbers is in the order of the terminations.", "The slab is bare and stoichiometric. A learned potential (PET-OMat) chose its cut and starting positions, from which r²SCAN relaxed it, with its middle held. A reconstruction may have been missed, and no other thickness was tried.", "The values leave out spin–orbit coupling.", "The remaining notes are on the crystal's structure and ground state.", "Sm is calculated as trivalent, with its 4f electrons held in the core, so their moment and levels are left out. Its PAW file is pslibrary's, regenerated with an added f projector that was set by agreement with VASP.", "The ground state's values with spin–orbit coupling are our DFT code's without it, plus the changes that VASP finds in r²SCAN, since our DFT code can't add it with our PAW files that hold 4f electrons in the core."], "caution": "The crystal's structure or ground state is in some doubt; see the notes after the results.", "structure": {"cell": {"a": 4.435, "c": 7.713}, "sites": [["Sm", "2a", 0, 0, 0], ["Au", "2b", "1/3", "2/3", 0.2269], ["Ge", "2b", "1/3", "2/3", 0.7843]], "relaxed_in": "r²SCAN", "starting_structure": "a calculated one from the Materials Project", "slab": {"atoms": 12, "thickness_A": 15.4, "surface_cell": {"a": 4.44, "b": 4.44, "gamma": 120.0}}}, "values": {"mean_surface_energy_J_per_m2": 1.42, "work_function_eV": [5.05, 3.44], "mean_tensile_surface_stress_averaged_over_directions_N_per_m": 0.5, "outer_atoms_move_out_from_slab_middle_A": [{"Au": -0.3}, {"Sm": -0.13}]}, "ground_state": {"method": "r²SCAN", "program": "our DFT code", "energy_above_hull_meV_per_atom": 0, "magnetic_order_without_4f_moments": "none"}, "notes_on_the_results": {"notes": ["Another cut of this face gives 1.37 J/m², as the mean of its two sides.", "The remaining notes are on the crystal's structure and ground state.", "Learned potentials relaxed some other structures of this formula and put them higher, and DFT didn't calculate them, so one may still be lower."]}, "run_times": {"this_property": ["The learned potential PET-OMat, first guess at the structure, which DFT may not use (6 atoms): 10 s on 4 vCPUs (AMD EPYC).", "The learned potential PET-OMat, screening and relaxations of candidate slabs, 3 runs (at most 112 atoms): from 32 s (1 face) to 6.6 min (13 faces) on 16 vCPUs (AMD EPYC), summing to 8.1 min.", "Our DFT code, r²SCAN relaxation in a fixed cell, 5 runs (cell with vacuum): from 15 s (12 atoms, 81 k-points, 4 steps) to 6.5 min (60 atoms, 20 k-points, 7 steps) on 16 vCPUs, summing to 11 min.", "Our DFT code, r²SCAN single point, 6 runs: from 28 s (12 atoms, 936 k-points) to 4.0 min (60 atoms, 35 k-points, cell with vacuum) on 16 vCPUs (AMD EPYC), summing to 9.3 min.", "Our DFT code, r²SCAN single point, 4 runs: from 21 s (6 atoms, 1,521 k-points) to 2.3 min (6 atoms, 1,560 k-points) on 4 vCPUs (AMD EPYC), summing to 5.2 min.", "Together these used 7.8 vCPU-hours.", "These runs were for 5 cuts of its faces together."]}}